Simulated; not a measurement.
{"property": "local vibrational modes of a defect", "host": "bulk 2H-WS₂", "formula": "WS2", "defect": "an interstitial H paired with an interstitial H", "symbol": "H_i–H_i", "charge": "0", "space_group_of_the_host": "P6_3/mmc", "series": ["Local modes of an interstitial H paired with another defect, in bulk 2H-WS₂", "Local modes of H_i–H_i in bulk 2H-WS₂, by charge", "Local modes of H_i–H_i(0) across hosts"], "method": "Every value is calculated by DFT, and not measured, in the plane-wave PAW program VASP 6.6.1, and is in the meta-GGA r²SCAN unless it's under another method's name. The cell has 72 sites, on the measured lattice (Schutte et al., Journal of Solid State Chemistry, 1987, doi:10.1016/0022-4596(87)90057-0), with one mean-value k-point, a cutoff of 500 eV and the PAW files H_GW, S_GW and W_sv_GW. Each run began with a rough one in PBEsol. The form and spin that it starts from were the lowest at this charge in HSE06, in a search of many sites, shapes and spins in our DFT code, on an earlier build, in which this charge is stable for some Fermi levels. That leaves out states whose carrier spreads into the host's bands. Such a search misses a lower form in about 4% of cases. r²SCAN relaxed that start, and moved each light atom (H#2 and H#1) by ±0.02 Å along three axes. The other force constants began as the perfect supercell's in r²SCAN, with guessed springs for new bonds. Those that a local mode needs were then calculated, by further moves along it, until at least 95% of it lay along calculated moves. That analysis is by our own code. To compare methods, the screened hybrid HSE06 and the GGAs PBEsol and RPBE were each set to relax the defect in that cell, and to move it there along the highest of those modes, up to three (only the highest of a degenerate set), allowing for a small change in their shape. All keep that one lattice. Each method's own would change its values. A stretch's anharmonic levels solve Schrödinger's equation on r²SCAN's curve along that mode alone. That leaves out its coupling to bends, rotation and the neighbours' own motion, which matters most for H between two atoms or in a strong hydrogen bond. There is no dispersion term, spin–orbit coupling, temperature or zero-point expansion of the lattice.", "lab_check": "For modes of H, r²SCAN passed a check against 43 measured lines, mostly stretches, in Si, Ge, III–V and II–VI compounds and oxides. Taking the anharmonic fundamental where one is given, it was 3.3% off on average and 12% at worst, and its changes between defects in one host were 15% off, with the right sign in all 61 that were over 3%. Ten of those stretches have only a harmonic value, which was 5% too high on average. With the same anharmonic shifts, HSE06 was about 4% off (mostly too high), PBEsol 6% (mostly too low) and RPBE 3%. Over both H and heavier atoms, 45 isotope shifts were 4.6% off. Most of the measured lines were read in abstracts, reviews and tables, and no mode in a gap of the host's bands was among them.", "known_error": "In 95 defects in oxides, nitrides and other crystals with wide gaps, a cell of about twice this size changed local modes by 0.5% on average and 2.6% at most, but for one that relaxed otherwise. A 2×2×2 k-mesh changed those of about 120 defects by 0.2% on average and 3% at most. Harder PAW files at 950 eV changed 115 defects' modes by 0.5% on average and 7% at most. Moving every atom changed three defects' by at most 0.2%. A mode near a band's edge can count as local in one cell and not in another, and one can be missed if it's weakly localised, above all in a gap, or if it lies mostly on a displaced neighbour. Under 1,000 cm⁻¹ HSE06's values, which come from its forces, are now and then rough. ", "definitions": "A local mode here lies outside the perfect crystal's phonon bands (over 1% above their top, or in a gap and 2.5% clear of them), and has at least 30% of its kinetic energy on the light atoms and their neighbours. The defect's other atoms may have modes of their own, which are given apart, and only where they were calculated and lie over 2% above the bands. The point group is that of the atoms within about 3 Å of the defect, to 0.05 Å. Modes that it makes degenerate are given as one, at their mean, since the cell's shape and its k-points can split them, and can lower the point group too. Wavenumbers are harmonic unless they're called anharmonic, and are for each element's commonest isotope. Whether a mode shows in infrared absorption or Raman scattering isn't calculated. A light atom's force constants and own wavenumbers are with every other atom held, along its three principal axes, and aren't lines of a spectrum. Its quartiles are those of the wavenumbers among which its kinetic energy along that axis is shared once all atoms move. Inside the host's bands these are rough, since they rest mostly on the perfect crystal's force constants, and are no sharp lines. A small v is a vacancy.", "structure_in_r²SCAN": {"shape": "One H lies between the sites, with 1 H at 0.75 Å and 3 S at 2.14 to 2.36 Å. One H lies between the sites, with 1 H at 0.75 Å and 3 S at 2.14 to 2.36 Å. Those two atoms are 0.75 Å apart.", "point_group": "C2h", "atoms_Å": {"H#1": "0.000 0.000 0.000", "H#2": "0.659 -0.345 -0.070"}, "largest_force_left_eV/Å": 0.01}, "electrons_in_r²SCAN": {"net_spin_μB": 0, "least_gap_within_one_spin_at_the_k_point_eV": 1.6, "energies_of_other_net_spins_above_it_unrelaxed_eV": {"2 μB": 1.56}}, "top_of_the_host's_phonon_bands_in_r²SCAN": "449 cm⁻¹, from the force constants of a perfect cell of 120 sites. Those lack the long-range field of the longest longitudinal optical waves, which may lie higher, or in a gap. Without that field a gap among the optical bands can also close, and a mode in it then isn't listed.", "local_modes": [{"r²SCAN_wavenumber_cm⁻¹": 4147, "degeneracy": 1, "lies": "823% above the host's phonon bands", "motion": "It mainly stretches H#1–H#2.", "shares_of_its_kinetic_energy": {"H#1": 0.5, "H#2": 0.5}, "moves_for_a_longest_of_1": {"H#1": "-0.88 0.46 0.09", "H#2": "0.88 -0.46 -0.09"}, "changes_of_bonds_with_those_moves": {"H#1–H#2": 2.0}, "direction_of_H#2's_move": "85° from the c axis", "isotopes_in_r²SCAN": [{"change": "D in place of H at H#2 and H#1", "wavenumber_cm⁻¹": 2933, "shift_cm⁻¹": -1213.4, "ratio_of_H's_to_D's": 1.414}], "anharmonic_in_r²SCAN": {"fundamental_cm⁻¹": 3858, "change_from_the_harmonic_%": -7.0, "first_overtone_cm⁻¹": 7410, "fundamental_with_D_cm⁻¹": 2791, "ratio_of_H's_to_D's": 1.382, "change_in_H#2–H#1_in_Å_and_energy_in_eV": ["-0.323 4.248", "-0.162 0.627", "0.000 0.000", "0.162 0.295", "0.323 0.859", "0.485 1.432", "0.647 1.921"]}, "by_method_cm⁻¹": {"r²SCAN": 4147, "HSE06": 4198, "PBEsol": 3816, "RPBE": 4066}, "methods'_range_as_%_of_their_mean": 9.4}, {"r²SCAN_wavenumber_cm⁻¹": 728, "degeneracy": 1, "lies": "62% above the host's phonon bands", "motion": "The H₂ molecule mainly rattles as a whole.", "shares_of_its_kinetic_energy": {"H#2": 0.47, "H#1": 0.47}, "moves_for_a_longest_of_1": {"H#1": "-0.09 0.08 -0.99", "H#2": "-0.09 0.08 -0.99"}, "direction_of_H#2's_move": "7° from the c axis", "isotopes_in_r²SCAN": [{"change": "D in place of H at H#2 and H#1", "wavenumber_cm⁻¹": 536, "shift_cm⁻¹": -192.3, "ratio_of_H's_to_D's": 1.359}], "by_method_cm⁻¹": {"r²SCAN": 728, "HSE06": 739, "PBEsol": 691, "RPBE": 718}, "methods'_range_as_%_of_their_mean": 6.6}, {"r²SCAN_wavenumber_cm⁻¹": 665, "degeneracy": 1, "lies": "48% above the host's phonon bands", "motion": "The H₂ molecule mainly rattles as a whole.", "shares_of_its_kinetic_energy": {"H#1": 0.45, "H#2": 0.45}, "moves_for_a_longest_of_1": {"H#1": "-0.99 -0.12 0.08", "H#2": "-0.99 -0.11 0.08"}, "direction_of_H#1's_move": "85° from the c axis", "isotopes_in_r²SCAN": [{"change": "D in place of H at H#2 and H#1", "wavenumber_cm⁻¹": 503, "shift_cm⁻¹": -161.8, "ratio_of_H's_to_D's": 1.321}], "by_method_cm⁻¹": {"r²SCAN": 665, "HSE06": 664, "PBEsol": 637, "RPBE": 661}, "methods'_range_as_%_of_their_mean": 4.3}, {"r²SCAN_wavenumber_cm⁻¹": 657, "degeneracy": 1, "lies": "46% above the host's phonon bands", "motion": "The H₂ molecule mainly rattles as a whole.", "shares_of_its_kinetic_energy": {"H#1": 0.46, "H#2": 0.45}, "moves_for_a_longest_of_1": {"H#1": "0.10 -0.99 -0.09", "H#2": "0.10 -0.98 -0.09"}, "direction_of_H#1's_move": "85° from the c axis", "isotopes_in_r²SCAN": [{"change": "D in place of H at H#2 and H#1", "wavenumber_cm⁻¹": 497, "shift_cm⁻¹": -159.5, "ratio_of_H's_to_D's": 1.321}]}, {"r²SCAN_wavenumber_cm⁻¹": 459, "degeneracy": 1, "lies": "2% above the host's phonon bands, but so near them that the longest longitudinal optical waves, which the cell lacks, may reach it", "motion": "The H₂ molecule turns, and its turning is far from harmonic.", "shares_of_its_kinetic_energy": {"H#1": 0.46, "H#2": 0.46}, "moves_for_a_longest_of_1": {"H#1": "0.06 -0.08 0.99", "H#2": "-0.05 0.08 -0.99"}, "direction_of_H#1's_move": "6° from the c axis", "isotopes_in_r²SCAN": [{"change": "D in place of H at H#2 and H#1", "no_value": "It then mixes with other modes, or no longer counts as local."}]}], "light_atoms_in_r²SCAN": [{"atom": "H#2", "neighbours_Å": {"H#1": 0.748}, "principal_axes": [{"axis": "-0.88 0.46 0.09", "force_constant_eV/Å²": 32.6, "own_wavenumber_cm⁻¹": 2967}, {"axis": "0.06 -0.08 1.00", "force_constant_eV/Å²": 1.33, "own_wavenumber_cm⁻¹": 600}, {"axis": "0.47 0.88 0.04", "force_constant_eV/Å²": 0.78, "own_wavenumber_cm⁻¹": 459}], "harmonic_zero_point_energy_saved_by_D_meV": 59}, {"atom": "H#1", "neighbours_Å": {"H#2": 0.748}, "principal_axes": [{"axis": "-0.88 0.46 0.09", "force_constant_eV/Å²": 32.6, "own_wavenumber_cm⁻¹": 2967}, {"axis": "0.06 -0.08 1.00", "force_constant_eV/Å²": 1.33, "own_wavenumber_cm⁻¹": 599}, {"axis": "0.47 0.88 0.04", "force_constant_eV/Å²": 0.8, "own_wavenumber_cm⁻¹": 464}], "harmonic_zero_point_energy_saved_by_D_meV": 59}], "bonds_by_method_Å": {"H#1–H#2": {"r²SCAN": 0.748, "HSE06": 0.75, "PBEsol": 0.779, "RPBE": 0.754}}, "host_crystal": {"primitive_cell_Å": ["3.1530 0.0000 0.0000", "-1.5765 2.7306 0.0000", "0.0000 0.0000 12.3230"], "supercell_matrices": {"72 sites": [[-2, 2, 0], [-4, -2, 0], [1, 0, 1]]}}, "run_times": ["r²SCAN relaxation, force constants and local modes, in VASP, in the small cell (74 atoms): 3,437 s on 16 vCPUs (AMD EPYC).", "HSE06 relaxation and displacements, in VASP, in the small cell (74 atoms): 3,528 s on 32 vCPUs (AMD EPYC).", "PBEsol relaxation and displacements, in VASP, in the small cell (74 atoms): 1,018 s on 16 vCPUs (AMD EPYC).", "RPBE relaxation and displacements, in VASP, in the small cell (74 atoms): 870 s on 16 vCPUs (AMD EPYC).", "r²SCAN single point at another spin, in VASP, in the small cell (74 atoms): 196 s on 16 vCPUs (Intel Xeon)."]}